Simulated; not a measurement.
{"formula": "Ag5SbS4", "space_group": "Cmc2_1", "property": "relaxed structure and ground state", "method": {"name": "PBE", "program": "dft", "in_general": "The crystal is relaxed with density functional theory in a plane-wave PAW code, using PBE, a GGA functional, with spin. DFT starts from a learned potential's guess (PET-MAD or PET-OMat) where that lies near the starting structure, and from the starting structure too where the guess goes far. A few collinear magnetic orders are tried wherever a moment survives, and the relaxation keeps the starting symmetry unless such an order lowers it. All this is at 0 K, for perfectly ordered crystals, without zero-point energy, spin–orbit coupling, a Hubbard U or long-range dispersion forces."}, "values": {"volume_Å3_per_atom": 22.33, "density_g_per_cm3": 5.87, "formation_energy_eV_per_atom": -0.106, "band_gap_eV": 0.53, "least_direct_gap_eV": 0.53, "magnetic_order": "none"}, "structure": {"cell": {"a": 7.729, "b": 12.53, "c": 9.223}, "sites": [["Ag", "4a", 0, 0.1363, 0], ["Ag", "8b", 0.1986, 0.0665, 0.3621], ["Ag", "8b", 0.1885, 0.3876, 0.1723], ["Sb", "4a", 0, 0.3225, 0.5558], ["S", "4a", 0, 0.0129, 0.6732], ["S", "4a", 0, 0.4826, 0.9848], ["S", "8b", 0.237, 0.271, 0.3916]], "relaxed_in": "PBE", "starting_structure": "a measured one from the Crystallography Open Database", "before_relaxation": {"space_group": "Cmc2_1", "cell": {"a": 7.833, "b": 12.458, "c": 8.527}, "sites": [["Ag", "4a", 0, 0.1451, 0], ["Ag", "8b", 0.1861, 0.0648, 0.3393], ["Ag", "8b", 0.1856, 0.3769, 0.1554], ["Sb", "4a", 0, 0.3309, 0.5687], ["S", "4a", 0, 0.0276, 0.6461], ["S", "4a", 0, 0.4858, 0.964], ["S", "8b", 0.2294, 0.267, 0.4008]]}}, "measured": ["Measured at an unlisted temperature: a = 7.833 Å, b = 12.458 Å and c = 8.527 Å (Leitl et al., Mineralogical Magazine, 2009; COD 9013429). The relaxed volume is 7.3% larger. In the measured cell, the relaxed fractional coordinates put every atom within 0.24 Å of its measured place."], "notes_on_the_results": {"notes": ["Relaxed Ag₅SbS₄: space group Cmc2_1, 20 atoms in the primitive cell, 22.33 Å³ per atom, 5.87 g/cm³", "Neighbours: Ag1 has 4 S (1 at 2.46, 2 at 2.55 and 1 at 3.39 Å) and 2 Ag at 3.23 Å [AgS₃ trigonal plane]. Ag2 has 4 S (3 at 2.53 to 2.66 and 1 at 3.32 Å) and 4 Ag at 2.97 to 3.23 Å [1 more S at 3.75 Å]. Ag3 has 4 S (3 at 2.52 to 2.71 and 1 at 3.31 Å) and 3 Ag (1 at 2.91, 1 at 2.97 and 1 at 3.05 Å) [AgS₄, with angles of 81 to 154°; 1 more S at 3.62 Å]. Sb has 3 S (2 at 2.46 and 1 at 2.53 Å) [SbS₃ trigonal pyramid]. S1 has 8 Ag (5 at 2.46 to 2.71 and 3 at 3.32 to 3.39 Å). S2 has 1 Sb at 2.53 Å and 4 Ag (2 at 2.56 and 2 at 2.66 Å). S3 has 1 Sb at 2.46 Å and 4 Ag (3 at 2.52 to 2.59 and 1 at 3.31 Å). The shortest Ag–Sb distance is 3.73 Å.", "Formation energy: −0.106 eV per atom, from fcc Ag (space group Fm-3m), rhombohedral Sb (space group R-3m) and orthorhombic S₈ (space group Fddd).", "Magnetism: no moments survive from a start with parallel spins.", "Band gap (PBE): 0.53 eV, direct, at Γ."]}, "run_times": {"this_calculation": ["PBE single point, 3 runs (20 atoms): from 36 s (3×3×3 k-mesh, spin-polarised) to 58 s (128 k-points) on 4 vCPUs (Intel Xeon), summing to 2.3 min.", "PBE relaxation (20 atoms, 48 k-points, 8 steps): 19 s on 16 vCPUs (AMD EPYC).", "PBE single point with band energies (20 atoms, 60 k-points, bands at 63 k-points): 31 s on 16 vCPUs (Intel Xeon).", "PBE single point with band energies (20 atoms, 60 k-points, bands at 4 k-points): 52 s on 4 vCPUs (Intel Xeon).", "Together these used 26 vCPU-minutes."]}}